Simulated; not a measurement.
{"formula": "Fe5Si", "space_group": "C2/m", "property": "magnetic ground state among collinear orders", "method": {"name": "r²SCAN", "program": "dft", "known_error": "On metals of V to Ni other than oxides and halides in our tests, it told rightly whether a magnet has a net moment or is an antiferromagnet in 82 of 96, made strong magnets' net moments 14% too large on average, and gave moments to 13 of 22 that have no magnetic order. Its competing phases and elements may have used any of our builds. Put on one zero, their energies agreed within 0.13 meV per atom in nine of ten, but about one magnetic run in fifty ended in another state."}, "notes": ["The moments are spins alone, and a site's is that within a sphere whose radius is about 0.4 of its atom's shortest bond.", "A label such as Fe1 counts that element's sites, in the structure's order.", "Moments that are too large can reverse the polarisation's sign, as they do in iron.", "r²SCAN puts the magnetic metals Cr, Fe and Co too low in energy beside many of their compounds, so one that has been made can seem unstable, most of all where that element is among its competing phases.", "In our tests r²SCAN made most magnetic metals' net moments too large, a few by over half. A weak moment can be several times too large, and even a large one may not be real."], "caution": "Some of these results are doubtful; see the notes after them.", "values": {"magnetic_order": "ferromagnetic", "kind_of_order_is_decided_in_this_method": true, "net_moment_μB_per_formula_unit": 12.44, "magnetisation_T": 2.09, "site_moments_μB": {"Fe1": 2.75, "Fe2": 2.62, "Fe3": 2.55, "Si": -0.13}, "spin_polarisation_at_fermi_level_percent": -20, "list_of_orders": [{"order": "parallel spins", "energy_meV_per_magnetic_atom": 0}, {"order": "spins opposed in none of the Fe2–Fe3 pairs at 2.43 Å, none of the Fe1–Fe2 pairs at 2.45 Å, all of the Fe3–Fe3 pairs at 2.45 Å and none of the Fe1–Fe3 pairs at 2.50 Å", "energy_meV_per_magnetic_atom": 48}, {"order": "spins opposed in half of the Fe2–Fe3 pairs at 2.43 Å, half of the Fe1–Fe2 pairs at 2.45 Å, none of the Fe3–Fe3 pairs at 2.45 Å and none of the Fe1–Fe3 pairs at 2.50 Å", "energy_meV_per_magnetic_atom": 139}, {"order": "spins opposed in all of the Fe2–Fe3 pairs at 2.43 Å, none of the Fe1–Fe2 pairs at 2.45 Å, none of the Fe3–Fe3 pairs at 2.45 Å and none of the Fe1–Fe3 pairs at 2.50 Å", "energy_meV_per_magnetic_atom": 229}]}, "structure": {"cell": {"a": 8.643, "b": 2.947, "c": 5.729, "beta": 108.48}, "sites": [["Fe", "2a", 0, 0, 0], ["Fe", "4i", 0.3354, 0, 0.1687], ["Fe", "4i", 0.3284, 0, 0.6662], ["Si", "2c", 0, 0, 0.5]], "relaxed_in": "r²SCAN", "starting_structure": "a calculated one from the Alexandria database"}, "ground_state": {"method": "r²SCAN", "program": "dft", "energy_above_hull_meV_per_atom": 36}, "notes_on_the_results": {"notes": ["By their coarse meshes of k-points, the list's energies can be several meV off.", "The polarisation is averaged over about 0.1 eV, and is negative since it favours the minority spin.", "Another structure of this formula, one from Alexandria in space group P-3m1, lies 35 meV per atom below the crystal.", "This is the lowest state found from 26 collinear starts. The list's distances and energies, per Fe, are from rougher runs with fewer k-points, on the structure relaxed from parallel spins. With the two compared states relaxed and with the full k-points, the best other state lies 33 meV per Fe higher. The list leaves out further states, from +179 up.", "The best other state, which lay at +48 meV per Fe in the rougher runs, has relaxed into a structure that differs from the ground state's by a strain of up to 3.2% and shifts of up to 0.05 Å. A start with parallel spins that is relaxed from there reaches no clearly lower form."]}}